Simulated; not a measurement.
{"formula": "Ca3Ga2P4", "space_group": "C2/c", "property": "lattice thermal conductivity", "of": {"temperature_K": 600}, "method": {"name": "the phonons' Boltzmann equation with three-phonon, four-phonon and isotope scattering, and wave-like tunnelling between branches, on forces from r²SCAN", "program": "The DFT code, phono3py 4.13 and FourPhonon 1.3, with our own scripts for the force constants", "known_error": "In our test of r²SCAN near 300 K on 7 crystals with such strongly damped phonons, it was typically a factor of 1.4 from the measured value, and mostly too low."}, "notes": ["The crystal is taken as perfectly ordered, and any mixing of its elements on one kind of site, as in a solid solution, would usually lower the conductivity, and greatly if their masses differ widely.", "The conductivity is a mean over directions, for the perfect lattice as it is at 0 K, whether or not that survives to this temperature.", "The force constants were fitted to the forces in 78 randomly displaced supercells, with Born charges found by perturbation theory with r²SCAN.", "The strongest bonds set the cubic forces' share, which says little of a loosely held atom.", "The carriers' medians are weighted by the heat that each mode carries, and that of the free path needn't be the product of the other two. These medians follow whichever modes still carry the heat, so more scattering can raise them.", "Branches are counted from the lowest at each wavevector.", "The phonons' mesh has 350 wavevectors, and a listed mode's share of the heat is that of all its equivalent wavevectors together. The modes nearest Γ also stand for the longer waves that the mesh misses, so their shares, and those of the lowest frequencies, depend on the mesh. The four-phonon rates are sampled at random, so the lifetime and share of a mode that is scattered mostly that way can be far off.", "Tunnelling between branches is in the conductivity, and is left out of the shares of the heat and of the medians.", "The grains' walls are taken to scatter every phonon. The values by axis within one grain have the bulk crystal's tunnelling.", "An element's sites are numbered in the order in which the structure lists them.", "Wavevectors q are in the reciprocal axes of the conventional cell.", "The remaining notes are on the crystal's structure and ground state.", "The gap in r²SCAN is typically 20 to 30% too narrow, by our tests."], "caution": "Some of these results are doubtful; see the notes after them.", "values": {"conductivity_W_per_m_K": 1.1, "conductivity_by_axis_W_per_m_K": {"a": 1.1, "b": 1.2, "c": 1.0}, "principal_conductivities_W_per_m_K": [0.93, 1.2, 1.2], "isotopically_pure_conductivity_W_per_m_K": 1.1, "conductivity_in_100_nm_grains_W_per_m_K": 0.94, "conductivity_by_axis_within_one_100_nm_grain_W_per_m_K": {"a": 0.91, "b": 1.0, "c": 0.9}, "frequency_below_which_heat_is_carried_in_100_nm_grains_cm-1": {"50%": 53, "90%": 197}, "percent_of_heat_by_the_lowest_three_branches_in_100_nm_grains": 68, "lattice_thermal_diffusivity_mm2_per_s": 0.61, "isochoric_heat_capacity_MJ_per_m3_K": 1.82, "heat_carriers": {"median_free_path_nm": 14, "median_speed_km_per_s": 3.2, "median_lifetime_ps": 3.9, "percent_of_heat_capacity_that_carries_half_the_heat": 0.35}, "frequency_below_which_heat_is_carried_cm-1": {"50%": 48, "90%": 173}, "percent_of_heat_by_frequency_cm-1": {"0 to 25": 15, "25 to 50": 37, "50 to 75": 22, "75 to 100": 4, "100 to 125": 6, "125 to 150": 4, "150 to 175": 2, "175 to 200": 2, "200 to 225": 2, "225 to 250": 1, "over 250": 5}, "percent_of_heat_by_branch": {"1": 20, "2": 35, "3": 19, "4": 1, "5": 1, "6": 1, "7 to 54": 22}, "modes_that_carry_the_most_heat": [{"branch": 2, "at": "q = (0, 1/5, 0)", "equivalent_wavevectors": 2, "frequency_cm-1": 26, "speed_km_per_s": 3.7, "lifetime_ps": 24, "percent_of_heat": 5.0}, {"branch": 1, "at": "q = (1/5, 0, 0)", "equivalent_wavevectors": 2, "frequency_cm-1": 18, "speed_km_per_s": 3.5, "lifetime_ps": 39, "percent_of_heat": 4.9}, {"branch": 3, "at": "q = (0, 1/5, 0)", "equivalent_wavevectors": 2, "frequency_cm-1": 44, "speed_km_per_s": 6.3, "lifetime_ps": 6.9, "percent_of_heat": 4.1}, {"branch": 2, "at": "q = (1/5, 0, 0)", "equivalent_wavevectors": 2, "frequency_cm-1": 19, "speed_km_per_s": 3.5, "lifetime_ps": 30, "percent_of_heat": 3.8}, {"branch": 2, "at": "q = (0, 0, 1/7)", "equivalent_wavevectors": 2, "frequency_cm-1": 24, "speed_km_per_s": 3.4, "lifetime_ps": 19, "percent_of_heat": 3.8}, {"branch": 3, "at": "q = (1/5, 0, 0)", "equivalent_wavevectors": 2, "frequency_cm-1": 31, "speed_km_per_s": 5.8, "lifetime_ps": 9.5, "percent_of_heat": 3.3}, {"branch": 3, "at": "q = (1/5, 1/5, 0)", "equivalent_wavevectors": 4, "frequency_cm-1": 52, "speed_km_per_s": 5.9, "lifetime_ps": 4.0, "percent_of_heat": 3.2}, {"branch": 2, "at": "q = (1/5, 1/5, 0)", "equivalent_wavevectors": 4, "frequency_cm-1": 33, "speed_km_per_s": 3.6, "lifetime_ps": 7.2, "percent_of_heat": 2.2}], "heat_capacity_weighted_anharmonic_linewidth_percent_of_frequency": 6.6, "cubic_forces_at_classical_thermal_displacements_percent_of_harmonic": 26, "four_phonon_percent_of_heat_carrying_phonons_scattering": 22, "tunnelling_percent_of_conductivity": 30}, "structure": {"cell": {"a": 12.619, "b": 9.851, "c": 6.454, "beta": 91.02}, "sites": [["Ca", "4e", 0, 0.1004, 0.25], ["Ca", "8f", 0.1215, 0.3728, 0.9759], ["Ga", "8f", 0.2026, 0.1213, 0.5918], ["P", "8f", 0.1141, 0.3279, 0.4785], ["P", "8f", 0.1539, 0.088, 0.9382]], "relaxed_in": "r²SCAN", "starting_structure": "a calculated one from the Materials Project"}, "ground_state": {"method": "r²SCAN", "program": "dft", "energy_above_hull_meV_per_atom": 0, "magnetic_order": "none"}, "notes_on_the_results": {"notes": ["The direction of the lowest principal value lies 32° from the normal to a and b.", "The conductivity would be 28% higher without four-phonon scattering, and unchanged in the relaxation-time approximation.", "Our own correction for the longest sound waves, which phono3py's mesh samples poorly, gives 12% of the conductivity.", "Tunnelling isn't calculated again for the mean values without four-phonon scattering, with one isotope of each element and in grains, but is held at 0.33 W/(m K).", "By the fitted force constants, the lowest optical mode at Γ is 76 cm⁻¹, moving the atoms mostly along c, with 97% of its kinetic energy on Ca (94% on Ca2); and the lowest mode of the waves that double the cell, at q = (1/2, 1/2, 0), is 58 cm⁻¹, moving the atoms mostly along c, with 44% of its kinetic energy on Ga, 33% on P (19% on P2 and 13% on P1) and 23% on Ca (13% on Ca1 and 10% on Ca2).", "At 600 K its phonons are strongly damped. Heat then also shifts their frequencies, which is left out, and can change the value by a third or more.", "A separate calculation of its harmonic spectrum, by frozen waves, found no imaginary mode at its own wavevectors."]}, "run_times": {"this_property": ["Drawing of randomly displaced supercells: 2 s on 4 vCPUs (Intel Xeon).", "r²SCAN single point, 82 runs: from 12 s (72 atoms, 4 k-points) to 48 s (90 atoms, 12 k-points) on 16 vCPUs, summing to 29 min.", "r²SCAN DFPT permittivity and Born charges with their ground state (18 atoms, 72 k-points, further k-points of its own for the field's response): 2.0 min on 16 vCPUs (AMD EPYC).", "phono3py and FourPhonon, phonon Boltzmann transport with three-phonon scattering and randomly sampled four-phonon processes, after a fit of force constants to given forces (18 atoms, 350 three-phonon q-points): 4.3 min on 16 vCPUs (Intel Xeon).", "Together these used 9.4 vCPU-hours."]}}